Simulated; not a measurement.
{"formula": "La3SiO2N3", "space_group": "Fmm2", "property": "orbital make-up of the electronic states", "method": {"name": "r²SCAN, with Löwdin's projections of the states", "program": "our DFT code", "known_error": "In our tests on 61 crystals, our DFT code and VASP agreed within 0.05 eV on a centre and 1 point on a share nine times in ten, but another choice of orbitals often changes a share by 10 to 60% of itself, and typically moves a centre by 0.1 eV, or by 0.3 for an early metal's d and 0.7 for a metal's p."}, "notes": ["Our DFT code projects the states on free atoms' orbitals, made orthogonal by Löwdin's method, and our own script averages over energy, so counts and shares are approximate.", "A shell's centre is the mean energy of the middle 80% of its filled states, over all its element's atoms, and its marks are the means around their 10% and 90% points. Its count includes its share of the bonds, so a formally empty shell has one too.", "What a shell has below the lowest energy that is counted, as in the 2s bands of N, O and F, is left out, so its count can be short.", "Energies are from the valence-band top, and states are counted down to −12 eV. A shell may have gaps between its marks, so its centre is a mean and needn't be a level. Weight in a distant band can pull a mark far out, and the centre too.", "The shares of the highest filled and the lowest empty state are means over any states that are degenerate with them. Those within 0.3 eV can differ, since a flatter band nearby can outweigh that state.", "The rest of the states lies in shells that aren't named, such as most elements' outer s, or in no orbital, as between the atoms. Most metals' empty p shells aren't projected on, so their neighbours' counts and shares take in part of that weight.", "The d shell of La is wide enough to take in part of the neighbours' states, so its weight in the filled states can be too high.", "The f shell of La is empty in the free atom, so its count is mixed in from other states, and its weight in the filled states depends much on the projection.", "r²SCAN puts the empty f levels of La too low, so their share of the lowest empty states can be too high.", "The remaining notes are on the crystal's structure and ground state.", "The gap in r²SCAN is typically 20 to 30% too narrow, by our tests."], "structure": {"cell": {"a": 9.701, "b": 11.125, "c": 9.554}, "sites": [["La", "4a", 0, 0, 0], ["La", "4a", 0, 0, 0.3452], ["La", "8b", 0.25, 0.25, 0.417], ["La", "8d", 0.1783, 0, 0.6773], ["Si", "8c", 0, 0.2477, 0.1804], ["O", "8c", 0, 0.1543, 0.5406], ["O", "8d", 0.2424, 0, 0.4273], ["N", "8c", 0, 0.1511, 0.8174], ["N", "16e", 0.1403, 0.1514, 0.1787]], "relaxed_in": "r²SCAN", "starting_structure": "a calculated one from the Materials Project"}, "values": {"filled_shells": {"La 5d": {"electrons_per_atom": 1.3, "centre_eV": -3.12, "lower_mark_eV": -5.0, "upper_mark_eV": -1.3}, "La 4f": {"electrons_per_atom": 0.2, "centre_eV": -2.27, "lower_mark_eV": -4.4, "upper_mark_eV": -0.8}, "Si 3p": {"electrons_per_atom": 1.0, "centre_eV": -4.2, "lower_mark_eV": -5.7, "upper_mark_eV": -2.4}, "O 2p": {"electrons_per_atom": 4.8, "centre_eV": -3.86, "lower_mark_eV": -5.8, "upper_mark_eV": -2.2}, "N 2p": {"electrons_per_atom": 4.1, "centre_eV": -2.23, "lower_mark_eV": -4.5, "upper_mark_eV": -0.9}}, "shares_within_0.3_eV_of_the_valence_band_top_percent": {"N 2p": 81, "La 5d": 9, "La 4f": 6, "O 2p": 1, "the rest": 2}, "shares_within_0.3_eV_of_the_conduction_band_bottom_percent": {"La 5d": 67, "La 4f": 17, "N 2p": 5, "Si 3p": 3, "O 2p": 2, "the rest": 5}, "shares_of_the_highest_filled_state_percent": {"N 2p": 84, "La 4f": 7, "La 5d": 5, "O 2p": 2, "the rest": 2}, "shares_of_the_lowest_empty_state_percent": {"La 5d": 76, "La 4f": 12, "N 2p": 4, "O 2p": 3, "Si 3p": 1, "the rest": 4}}, "ground_state": {"method": "r²SCAN", "program": "our DFT code", "energy_above_hull_meV_per_atom": 26, "magnetic_order": "none"}, "run_times": {"this_property": ["Our DFT code, r²SCAN single point with density of states (18 atoms, 5×5×5 k-mesh, 10×10×10 k-mesh for the density of states): 81 s on 16 vCPUs (AMD EPYC)."]}}